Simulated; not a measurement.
{"formula": "Dy2Ti2O7", "space_group": "Fd-3m", "property": "effective masses", "method": {"name": "r²SCAN without spin–orbit coupling or phonons, as the bare bands' conductivity masses, averaged over each edge's carriers at 300 K", "program": "Our DFT code and BoltzTraP2 26.3.1", "known_error": "We have no test with 4f electrons in the core, and in our tests against HSE06 with spin–orbit coupling, r²SCAN's mean masses were 8% off for the electrons of 12 semiconductors and 13% off for the holes of nine, which were mostly too light."}, "notes": ["The distance to the next band is the least at one k-point, among the states within 0.1 eV of the edge.", "Real 4f levels, which are left out, can lie within the gap, and then take the place of a band edge.", "The remaining notes are on the crystal's structure and ground state.", "A real form can lie above another if it is made at high pressure or temperature. DFT can also misrank two forms, as r²SCAN puts rutile above anatase, and hcp Co above bcc.", "Dy is calculated as trivalent, with its 4f electrons held in the core, so their moment and levels are left out. Its PAW file is pslibrary's, regenerated with an added f projector that was set by agreement with VASP.", "The gap in r²SCAN is usually too narrow, but the 4f levels that are left out, above all Pr's and Tb's, can really lie inside a wide gap, and make the real one narrower still."], "structure": {"origin_choice": 2, "cell": {"a": 10.085}, "sites": [["Dy", "16c", 0, 0, 0], ["Ti", "16d", 0.5, 0.5, 0.5], ["O", "8a", 0.125, 0.125, 0.125], ["O", "48f", 0.4199, 0.125, 0.125]], "relaxed_in": "r²SCAN", "starting_structure": "a calculated one from the Materials Project"}, "values": {"electron_mass_mₑ": 1.2, "electron_density_of_states_mass_mₑ": 1.7, "effective_density_of_conduction_states_at_300_K_per_cm3": 5.6e+19, "conduction_bottom_at": "Γ", "distance_to_the_next_conduction_band_eV": 0.0, "hole_mass_mₑ": 1.3, "hole_density_of_states_mass_mₑ": 5.3, "effective_density_of_valence_states_at_300_K_per_cm3": 3.1e+20, "valence_top_at": "X", "distance_to_the_next_valence_band_eV": 0.0}, "ground_state": {"method": "r²SCAN", "program": "our DFT code", "energy_above_hull_meV_per_atom": 14, "magnetic_order_without_4f_moments": "none"}, "notes_on_the_results": {"notes": ["Two bands meet at the conduction bottom.", "Two bands meet at the valence top.", "The remaining notes are on the crystal's structure and ground state.", "The crystal lies 14 meV per atom above another structure of this formula, one from the Materials Project in space group P2_1."]}, "run_times": {"this_property": ["Our DFT code, r²SCAN single point with band energies, 2 runs (22 atoms, 4×4×4 k-mesh): 9 s (bands at 1 k-point) and 11 s (bands at 16 k-points) on 4 vCPUs (AMD EPYC).", "Our DFT code, r²SCAN single point with band energies, 5 runs (22 atoms, 4×4×4 k-mesh): from 10 s (bands at 42 k-points) to 25 s (bands at 320 k-points) on 16 vCPUs (AMD EPYC), summing to 80 s.", "BoltzTraP2, band interpolation and Boltzmann transport (22 atoms, 13 bands, 313 irreducible k-points): 13 s on 4 vCPUs (Intel Xeon).", "Together these used 24 vCPU-minutes."]}}